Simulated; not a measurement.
{"material": "amorphous Zr₀.₇Lu₀.₃O₁.₈₅ on GaN", "family": "amorphous insulators on GaN and silicon carbide", "design": {"channel": "GaN", "host": "Zr", "guest": "Lu", "share": 0.3, "nitrogen": 0}, "what": "one periodic stack of amorphous Zr₀.₇Lu₀.₃O₁.₈₅ and GaN(0001), with two interfaces", "formula": "Ga120Lu12Zr28H18N120O83", "method": "Quenched from the melt with the learned potential PET-MAD, and partly relaxed in r²SCAN with the channel's inner planes held. The barriers use this stack's line-up, HSE06 edges for the channel, and dielectric-dependent PBE0 edges for the vibrating glass. The channel is two mirrored halves, whose backs are capped with hydrogen and face each other across a gap.", "check_against_measurements": {"summary": "Barriers for holes were compared with 18 photoemission values from three groups, mostly of simple oxides on GaN. A change of insulator within one group's values was 0.63 eV off, against 1.03 eV for predicting no change, but among the metal oxides alone it was hardly better than predicting no change. Barriers for electrons failed the same check (1.6 eV off, no better than no change), and oxynitrides, the interface's own dipole and the other properties are unchecked.", "properties": {"barrier for holes": {"bar": "missed, with an error in a change of 0.63 eV, where 0.5 was allowed and predicting no change gives 1.03", "least_change_taken_as_resolved": "0.65 eV"}}, "failed": {"barrier for electrons": "an error in a change of 1.63 eV, against a bar of 0.50 and 1.60 for predicting no change"}}, "known_limit": "Against 12 measured cases on GaN and SiC, ten of this method's conduction edges were within about 0.8 eV, as often high as low. MgO's was about 3 eV too low, and that of an oxide of Al and Ti 1.5 eV too high. So a change in the barrier for electrons between insulators was no better than predicting none.", "caveats": ["By our own rule, a cell is partly crystallised if its cations' strongest Bragg peak is over half a perfect crystal's. Glassy ones have 0.15 to 0.4 of it, and some lie between.", "The hybrid's gaps of these glasses can miss those of real films by about 2 eV either way. Silica's is 9.9 eV against a measured 8.9 (Afanas'ev and Stesmans, 2000), and MgO's barriers on GaN are 2.3 eV for holes and 0.1 for electrons, against a measured 1.2 and 2.8 (Supardan and colleagues, 2019)."], "against_photoemission": "This very pair wasn't compared. In the check's ZrO₂ on GaN, the insulator's conduction edge over the channel's valence edge is 0.32 eV below one group's measured value, and the barrier for holes is 0.75 eV above one group's measured value. This design may miss by another amount.", "quench_ps": 13.8, "partly_crystallised": false, "strongest_bragg_peak_of_the_cations": 0.289, "barriers_ev": {"electrons": 1.381, "holes": 1.112}, "r2scan_gap_at_one_k_point_ev": 2.27, "largest_force_left_ev_angstrom": 0.06, "structure_from_learned_potential": {"lattice_angstrom": [[9.567, 5.524, 0.0], [-9.567, 5.524, 0.0], [0.0, 0.0, 47.295]], "sites_fractional": [["Ga", 0.0027, 0.5034, 0.5945], ["Ga", 0.1682, 0.8374, 0.5938], ["Ga", 0.0029, 0.0043, 0.5923], ["Ga", 0.1632, 0.3326, 0.5944], ["Ga", 0.3411, 0.6713, 0.5917], ["Ga", 0.3338, 0.1647, 0.591], ["Ga", 0.5003, 0.4996, 0.591], ["Ga", 0.671, 0.8354, 0.593], ["Ga", 0.5036, 0.0048, 0.5932], ["Ga", 0.6692, 0.3363, 0.5946], ["Ga", 0.8352, 0.6701, 0.5931], ["Ga", 0.835, 0.1673, 0.5939], ["N", 0.1705, 0.671, 0.5805], ["N", 0.3347, 0.9984, 0.5789], ["N", 0.1681, 0.1704, 0.5792], ["N", 0.3304, 0.4983, 0.5793], ["N", 0.5057, 0.8393, 0.5795], ["N", 0.5029, 0.3327, 0.5793], ["N", 0.6686, 0.667, 0.579], ["N", 0.8355, 0.0024, 0.5795], ["N", 0.6707, 0.171, 0.5802], ["N", 0.8363, 0.503, 0.5805], ["N", 0.0019, 0.8362, 0.5797], ["N", 0.9999, 0.3356, 0.5804], ["Ga", 0.1668, 0.6673, 0.5388], ["Ga", 0.3335, 0.9991, 0.5381], ["Ga", 0.1667, 0.1676, 0.5381], ["Ga", 0.3322, 0.499, 0.5382], ["Ga", 0.5011, 0.8346, 0.5383], ["Ga", 0.5011, 0.3331, 0.5382], ["Ga", 0.6674, 0.667, 0.5381], ["Ga", 0.8334, 0.0005, 0.5384], ["Ga", 0.6674, 0.1675, 0.5388], ["Ga", 0.8337, 0.5001, 0.5389], ["Ga", 0.0004, 0.8336, 0.5384], ["Ga", 0.0, 0.3336, 0.5389], ["N", 0.0, 0.5, 0.5248], ["N", 0.1667, 0.8333, 0.5248], ["N", 0.0, 0.0, 0.5248], ["N", 0.1667, 0.3333, 0.5248], ["N", 0.3333, 0.6667, 0.5248], ["N", 0.3333, 0.1667, 0.5248], ["N", 0.5, 0.5, 0.5248], ["N", 0.6667, 0.8333, 0.5248], ["N", 0.5, 0.0, 0.5248], ["N", 0.6667, 0.3333, 0.5248], ["N", 0.8333, 0.6667, 0.5248], ["N", 0.8333, 0.1667, 0.5248], ["Ga", 0.0, 0.5, 0.4834], ["Ga", 0.1667, 0.8333, 0.4834], ["Ga", 0.0, 0.0, 0.4834], ["Ga", 0.1667, 0.3333, 0.4834], ["Ga", 0.3333, 0.6667, 0.4834], ["Ga", 0.3333, 0.1667, 0.4834], ["Ga", 0.5, 0.5, 0.4834], ["Ga", 0.6667, 0.8333, 0.4834], ["Ga", 0.5, 0.0, 0.4834], ["Ga", 0.6667, 0.3333, 0.4834], ["Ga", 0.8333, 0.6667, 0.4834], ["Ga", 0.8333, 0.1667, 0.4834], ["N", 0.1667, 0.6667, 0.4699], ["N", 0.3333, 1.0, 0.4699], ["N", 0.1667, 0.1667, 0.4699], ["N", 0.3333, 0.5, 0.4699], ["N", 0.5, 0.8333, 0.4699], ["N", 0.5, 0.3333, 0.4699], ["N", 0.6667, 0.6667, 0.4699], ["N", 0.8333, 1.0, 0.4699], ["N", 0.6667, 0.1667, 0.4699], ["N", 0.8333, 0.5, 0.4699], ["N", 0.0, 0.8333, 0.4699], ["N", 1.0, 0.3333, 0.4699], ["Ga", 0.1667, 0.6667, 0.4285], ["Ga", 0.3333, 1.0, 0.4285], ["Ga", 0.1667, 0.1667, 0.4285], ["Ga", 0.3333, 0.5, 0.4285], ["Ga", 0.5, 0.8333, 0.4285], ["Ga", 0.5, 0.3333, 0.4285], ["Ga", 0.6667, 0.6667, 0.4285], ["Ga", 0.8333, 1.0, 0.4285], ["Ga", 0.6667, 0.1667, 0.4285], ["Ga", 0.8333, 0.5, 0.4285], ["Ga", 0.0, 0.8333, 0.4285], ["Ga", 1.0, 0.3333, 0.4285], ["N", 0.0, 0.5, 0.415], ["N", 0.1667, 0.8333, 0.415], ["N", 0.0, 0.0, 0.415], ["N", 0.1667, 0.3333, 0.415], ["N", 0.3333, 0.6667, 0.415], ["N", 0.3333, 0.1667, 0.415], ["N", 0.5, 0.5, 0.415], ["N", 0.6667, 0.8333, 0.415], ["N", 0.5, 0.0, 0.415], ["N", 0.6667, 0.3333, 0.415], ["N", 0.8333, 0.6667, 0.415], ["N", 0.8333, 0.1667, 0.415], ["Ga", 0.0, 0.5, 0.3736], ["Ga", 0.1667, 0.8333, 0.3736], ["Ga", 0.0, 0.0, 0.3736], ["Ga", 0.1667, 0.3333, 0.3736], ["Ga", 0.3333, 0.6667, 0.3736], ["Ga", 0.3333, 0.1667, 0.3736], ["Ga", 0.5, 0.5, 0.3736], ["Ga", 0.6667, 0.8333, 0.3736], ["Ga", 0.5, 0.0, 0.3736], ["Ga", 0.6667, 0.3333, 0.3736], ["Ga", 0.8333, 0.6667, 0.3736], ["Ga", 0.8333, 0.1667, 0.3736], ["N", 0.1667, 0.6667, 0.3601], ["N", 0.3333, 1.0, 0.3601], ["N", 0.1667, 0.1667, 0.3601], ["N", 0.3333, 0.5, 0.3601], ["N", 0.5, 0.8333, 0.3601], ["N", 0.5, 0.3333, 0.3601], ["N", 0.6667, 0.6667, 0.3601], ["N", 0.8333, 1.0, 0.3601], ["N", 0.6667, 0.1667, 0.3601], ["N", 0.8333, 0.5, 0.3601], ["N", 0.0, 0.8333, 0.3601], ["N", 1.0, 0.3333, 0.3601], ["H", 0.3333, 1.0, 0.3385], ["H", 0.1667, 0.1667, 0.3385], ["H", 0.3333, 0.5, 0.3385], ["H", 0.5, 0.8333, 0.3385], ["H", 0.6667, 0.6667, 0.3385], ["H", 0.6667, 0.1667, 0.3385], ["H", 0.8333, 0.5, 0.3385], ["H", 0.0, 0.8333, 0.3385], ["H", 1.0, 0.3333, 0.3385], ["Ga", 0.0023, 0.4985, 0.0008], ["Ga", 0.1683, 0.8346, 0.9993], ["Ga", 0.0026, 0.0026, 0.001], ["Ga", 0.1689, 0.3375, 0.9979], ["Ga", 0.3346, 0.6663, 0.0004], ["Ga", 0.3368, 0.169, 0.0034], ["Ga", 0.5028, 0.5027, 0.9998], ["Ga", 0.6727, 0.8345, 0.001], ["Ga", 0.4977, 0.0, 0.0015], ["Ga", 0.6638, 0.3291, 0.9996], ["Ga", 0.8343, 0.6629, 0.0004], ["Ga", 0.8342, 0.1658, 0.0019], ["N", 0.168, 0.668, 0.0133], ["N", 0.3318, 0.9987, 0.015], ["N", 0.1674, 0.1709, 0.0132], ["N", 0.3338, 0.4991, 0.0133], ["N", 0.5028, 0.8334, 0.0129], ["N", 0.5039, 0.3377, 0.0143], ["N", 0.6699, 0.6659, 0.014], ["N", 0.8363, 0.9999, 0.0146], ["N", 0.6658, 0.166, 0.0143], ["N", 0.8336, 0.4965, 0.013], ["N", 0.0003, 0.8331, 0.0129], ["N", 0.0033, 0.3331, 0.0136], ["Ga", 0.167, 0.6672, 0.0548], ["Ga", 0.3329, 0.9993, 0.0556], ["Ga", 0.1663, 0.1679, 0.0549], ["Ga", 0.3331, 0.4992, 0.0546], ["Ga", 0.5005, 0.8333, 0.0548], ["Ga", 0.5014, 0.3348, 0.0552], ["Ga", 0.667, 0.6662, 0.055], ["Ga", 0.8337, 0.9997, 0.0555], ["Ga", 0.6665, 0.167, 0.0552], ["Ga", 0.8331, 0.4993, 0.0547], ["Ga", 0.0002, 0.8332, 0.0547], ["Ga", 0.0012, 0.3334, 0.0549], ["N", 0.0, 0.5, 0.0684], ["N", 0.1667, 0.8333, 0.0684], ["N", 0.0, 0.0, 0.0684], ["N", 0.1667, 0.3333, 0.0684], ["N", 0.3333, 0.6667, 0.0684], ["N", 0.3333, 0.1667, 0.0684], ["N", 0.5, 0.5, 0.0684], ["N", 0.6667, 0.8333, 0.0684], ["N", 0.5, 0.0, 0.0684], ["N", 0.6667, 0.3333, 0.0684], ["N", 0.8333, 0.6667, 0.0684], ["N", 0.8333, 0.1667, 0.0684], ["Ga", 0.0, 0.5, 0.1098], ["Ga", 0.1667, 0.8333, 0.1098], ["Ga", 0.0, 0.0, 0.1098], ["Ga", 0.1667, 0.3333, 0.1098], ["Ga", 0.3333, 0.6667, 0.1098], ["Ga", 0.3333, 0.1667, 0.1098], ["Ga", 0.5, 0.5, 0.1098], ["Ga", 0.6667, 0.8333, 0.1098], ["Ga", 0.5, 0.0, 0.1098], ["Ga", 0.6667, 0.3333, 0.1098], ["Ga", 0.8333, 0.6667, 0.1098], ["Ga", 0.8333, 0.1667, 0.1098], ["N", 0.1667, 0.6667, 0.1234], ["N", 0.3333, 1.0, 0.1234], ["N", 0.1667, 0.1667, 0.1234], ["N", 0.3333, 0.5, 0.1234], ["N", 0.5, 0.8333, 0.1234], ["N", 0.5, 0.3333, 0.1234], ["N", 0.6667, 0.6667, 0.1234], ["N", 0.8333, 1.0, 0.1234], ["N", 0.6667, 0.1667, 0.1234], ["N", 0.8333, 0.5, 0.1234], ["N", 0.0, 0.8333, 0.1234], ["N", 1.0, 0.3333, 0.1234], ["Ga", 0.1667, 0.6667, 0.1647], ["Ga", 0.3333, 1.0, 0.1647], ["Ga", 0.1667, 0.1667, 0.1647], ["Ga", 0.3333, 0.5, 0.1647], ["Ga", 0.5, 0.8333, 0.1647], ["Ga", 0.5, 0.3333, 0.1647], ["Ga", 0.6667, 0.6667, 0.1647], ["Ga", 0.8333, 1.0, 0.1647], ["Ga", 0.6667, 0.1667, 0.1647], ["Ga", 0.8333, 0.5, 0.1647], ["Ga", 0.0, 0.8333, 0.1647], ["Ga", 1.0, 0.3333, 0.1647], ["N", 0.0, 0.5, 0.1783], ["N", 0.1667, 0.8333, 0.1783], ["N", 0.0, 0.0, 0.1783], ["N", 0.1667, 0.3333, 0.1783], ["N", 0.3333, 0.6667, 0.1783], ["N", 0.3333, 0.1667, 0.1783], ["N", 0.5, 0.5, 0.1783], ["N", 0.6667, 0.8333, 0.1783], ["N", 0.5, 0.0, 0.1783], ["N", 0.6667, 0.3333, 0.1783], ["N", 0.8333, 0.6667, 0.1783], ["N", 0.8333, 0.1667, 0.1783], ["Ga", 0.0, 0.5, 0.2197], ["Ga", 0.1667, 0.8333, 0.2197], ["Ga", 0.0, 0.0, 0.2197], ["Ga", 0.1667, 0.3333, 0.2197], ["Ga", 0.3333, 0.6667, 0.2197], ["Ga", 0.3333, 0.1667, 0.2197], ["Ga", 0.5, 0.5, 0.2197], ["Ga", 0.6667, 0.8333, 0.2197], ["Ga", 0.5, 0.0, 0.2197], ["Ga", 0.6667, 0.3333, 0.2197], ["Ga", 0.8333, 0.6667, 0.2197], ["Ga", 0.8333, 0.1667, 0.2197], ["N", 0.1667, 0.6667, 0.2332], ["N", 0.3333, 1.0, 0.2332], ["N", 0.1667, 0.1667, 0.2332], ["N", 0.3333, 0.5, 0.2332], ["N", 0.5, 0.8333, 0.2332], ["N", 0.5, 0.3333, 0.2332], ["N", 0.6667, 0.6667, 0.2332], ["N", 0.8333, 1.0, 0.2332], ["N", 0.6667, 0.1667, 0.2332], ["N", 0.8333, 0.5, 0.2332], ["N", 0.0, 0.8333, 0.2332], ["N", 1.0, 0.3333, 0.2332], ["H", 0.3333, 1.0, 0.2548], ["H", 0.1667, 0.1667, 0.2548], ["H", 0.3333, 0.5, 0.2548], ["H", 0.5, 0.8333, 0.2548], ["H", 0.6667, 0.6667, 0.2548], ["H", 0.6667, 0.1667, 0.2548], ["H", 0.8333, 0.5, 0.2548], ["H", 0.0, 0.8333, 0.2548], ["H", 1.0, 0.3333, 0.2548], ["Zr", 0.1974, 0.5723, 0.6556], ["O", 0.5021, 0.0238, 0.6867], ["O", 0.1839, 0.8588, 0.9608], ["O", 0.8606, 0.0032, 0.7566], ["Zr", 0.5415, 0.6674, 0.6556], ["O", 0.5528, 0.6591, 0.8524], ["O", 0.2678, 0.752, 0.6788], ["O", 0.8459, 0.6571, 0.96], ["O", 0.7941, 0.2749, 0.9124], ["O", 0.6796, 0.1798, 0.8117], ["O", 0.478, 0.2971, 0.7928], ["Lu", 0.6903, 0.1797, 0.6611], ["O", 0.4643, 0.565, 0.7869], ["O", 0.4431, 0.4985, 0.9026], ["Zr", 0.3206, 0.0195, 0.9389], ["O", 0.4802, 0.0352, 0.7807], ["Lu", 0.7583, 0.8829, 0.7183], ["O", 0.1456, 0.3147, 0.6345], ["Zr", 0.9732, 0.1389, 0.6609], ["O", 0.4839, 0.014, 0.9625], ["O", 0.3652, 0.6699, 0.6308], ["O", 0.951, 0.5698, 0.7363], ["O", 0.9805, 0.2539, 0.845], ["Lu", 0.7125, 0.0579, 0.7745], ["O", 0.3068, 0.392, 0.8447], ["Lu", 0.4782, 0.3489, 0.9356], ["O", 0.9118, 0.947, 0.6829], ["O", 0.1213, 0.5289, 0.8244], ["O", 0.505, 0.1139, 0.9116], ["O", 0.8149, 0.147, 0.9641], ["Zr", 0.4515, 0.8572, 0.7101], ["O", 0.3304, 0.5062, 0.6741], ["Lu", 0.3268, 0.5717, 0.868], ["O", 0.592, 0.044, 0.8626], ["Zr", 0.5188, 0.5357, 0.7485], ["Zr", 0.0515, 0.1507, 0.7649], ["O", 0.3444, 0.1789, 0.9649], ["O", 0.8361, 0.1573, 0.6334], ["O", 0.1889, 0.1983, 0.7992], ["Zr", 0.3465, 0.0134, 0.6567], ["O", 0.7646, 0.696, 0.8001], ["O", 0.026, 0.7341, 0.8509], ["O", 0.7379, 0.2375, 0.7512], ["Zr", 0.2618, 0.1354, 0.7116], ["O", 0.2728, 0.8516, 0.8081], ["O", 0.9569, 0.1343, 0.9063], ["Zr", 0.2402, 0.4308, 0.7133], ["O", 0.6588, 0.4307, 0.9061], ["O", 0.6309, 0.5685, 0.6778], ["O", 0.3834, 0.7877, 0.8535], ["Zr", 0.9973, 0.8527, 0.6573], ["O", 0.0005, 0.8736, 0.9096], ["Lu", 0.8309, 0.469, 0.9357], ["O", 0.3317, 0.6514, 0.9613], ["O", 0.2647, 0.8142, 0.7342], ["Zr", 0.8524, 0.8181, 0.9397], ["O", 0.9438, 0.6774, 0.6826], ["Zr", 0.0992, 0.6948, 0.7085], ["Zr", 0.7611, 0.5133, 0.6629], ["Lu", 0.2555, 0.9402, 0.7671], ["O", 0.1332, 0.0399, 0.7462], ["O", 0.6538, 0.3224, 0.9601], ["O", 0.0033, 0.0086, 0.9606], ["O", 0.4002, 0.12, 0.7374], ["Zr", 0.1701, 0.542, 0.9344], ["O", 0.3928, 0.6054, 0.7303], ["Zr", 0.8656, 0.3331, 0.8188], ["O", 0.1672, 0.8632, 0.6335], ["O", 0.8842, 0.5103, 0.7991], ["O", 0.3219, 0.1501, 0.6295], ["O", 0.6862, 0.3489, 0.6341], ["Zr", 0.946, 0.2848, 0.8843], ["O", 0.3574, 0.3486, 0.7299], ["Zr", 0.3843, 0.2668, 0.8278], ["O", 0.6711, 0.8141, 0.6311], ["Zr", 0.6051, 0.712, 0.8115], ["O", 0.8533, 0.6814, 0.6327], ["O", 0.0306, 0.5957, 0.9113], ["O", 0.3997, 0.198, 0.6793], ["O", 0.695, 0.8222, 0.9624], ["O", 0.6065, 0.8927, 0.8068], ["Lu", 0.1464, 0.3504, 0.8166], ["O", 0.1713, 0.942, 0.6876], ["Lu", 0.3343, 0.3206, 0.6532], ["O", 0.5055, 0.032, 0.6319], ["O", 0.271, 0.1704, 0.9164], ["Lu", 0.8926, 0.3463, 0.7198], ["O", 0.0088, 0.4923, 0.9615], ["O", 0.0417, 0.7708, 0.7791], ["O", 0.5603, 0.3926, 0.8526], ["Zr", 0.6104, 0.5541, 0.8804], ["O", 0.6001, 0.9192, 0.9182], ["Zr", 0.106, 0.1704, 0.9329], ["O", 0.2724, 0.8949, 0.9013], ["O", 0.3477, 0.685, 0.9071], ["Lu", 0.5172, 0.691, 0.9347], ["Zr", 0.0765, 0.7705, 0.8909], ["O", 0.0738, 0.3069, 0.7389], ["O", 0.139, 0.4254, 0.8977], ["Zr", 0.5609, 0.2362, 0.7622], ["Zr", 0.0828, 0.686, 0.8151], ["O", 0.4113, 0.1115, 0.8425], ["O", 0.7674, 0.3683, 0.6878], ["O", 0.7153, 0.7007, 0.7419], ["O", 0.7067, 0.7153, 0.91], ["O", 0.002, 0.0081, 0.6318], ["Zr", 0.4548, 0.9003, 0.8895], ["O", 0.1642, 0.3474, 0.9564], ["O", 0.0292, 0.5189, 0.6332], ["O", 0.4907, 0.4914, 0.6296], ["O", 0.828, 0.3574, 0.8598], ["O", 0.6048, 0.9298, 0.7378], ["Zr", 0.8402, 0.6223, 0.7681], ["Zr", 0.4781, 0.977, 0.8235], ["O", 0.1626, 0.2296, 0.6876], ["O", 0.6525, 0.4495, 0.7536], ["O", 0.8562, 0.1747, 0.6894], ["O", 0.0991, 0.505, 0.6982], ["Zr", 0.6656, 0.1058, 0.9378], ["Lu", 0.6132, 0.2469, 0.8736], ["O", 0.9475, 0.2375, 0.7908], ["O", 0.5739, 0.7975, 0.6893], ["O", 0.5053, 0.5147, 0.9608]]}, "structure_after_r2scan": {"lattice_angstrom": [[9.567, 5.524, 0.0], [-9.567, 5.524, 0.0], [0.0, 0.0, 47.295]], "sites_fractional": [["Ga", 0.0018, 0.5015, 0.5943], ["Ga", 0.1685, 0.8355, 0.5937], ["Ga", 0.0027, 0.0023, 0.5927], ["Ga", 0.1636, 0.332, 0.5945], ["Ga", 0.3402, 0.6689, 0.592], ["Ga", 0.3337, 0.1631, 0.5909], ["Ga", 0.5001, 0.4973, 0.5908], ["Ga", 0.67, 0.8327, 0.5931], ["Ga", 0.5036, 0.0033, 0.5929], ["Ga", 0.6694, 0.334, 0.5945], ["Ga", 0.8351, 0.668, 0.5933], ["Ga", 0.8353, 0.1654, 0.5943], ["N", 0.1703, 0.6692, 0.5805], ["N", 0.3347, 0.997, 0.5787], ["N", 0.1677, 0.1692, 0.5794], ["N", 0.3307, 0.4969, 0.5792], ["N", 0.5048, 0.8369, 0.5796], ["N", 0.503, 0.3306, 0.5792], ["N", 0.6686, 0.6651, 0.579], ["N", 0.8354, 0.0004, 0.5797], ["N", 0.6715, 0.1693, 0.5801], ["N", 0.8359, 0.5014, 0.5803], ["N", 0.0019, 0.8348, 0.5798], ["N", 0.9997, 0.3336, 0.5804], ["Ga", 0.1669, 0.6671, 0.5389], ["Ga", 0.3334, 0.9989, 0.538], ["Ga", 0.1665, 0.1676, 0.5383], ["Ga", 0.3321, 0.4989, 0.5382], ["Ga", 0.5009, 0.8342, 0.5384], ["Ga", 0.5012, 0.3329, 0.5382], ["Ga", 0.6675, 0.6668, 0.5382], ["Ga", 0.8335, 0.0003, 0.5386], ["Ga", 0.6677, 0.1675, 0.5388], ["Ga", 0.8336, 0.5, 0.5389], ["Ga", 0.0003, 0.8335, 0.5385], ["Ga", 1.0, 0.3333, 0.539], ["N", 0.0, 0.5, 0.5248], ["N", 0.1667, 0.8333, 0.5248], ["N", 0.0, 0.0, 0.5248], ["N", 0.1667, 0.3333, 0.5248], ["N", 0.3333, 0.6667, 0.5248], ["N", 0.3333, 0.1667, 0.5248], ["N", 0.5, 0.5, 0.5248], ["N", 0.6667, 0.8333, 0.5248], ["N", 0.5, 0.0, 0.5248], ["N", 0.6667, 0.3333, 0.5248], ["N", 0.8333, 0.6667, 0.5248], ["N", 0.8333, 0.1667, 0.5248], ["Ga", 0.0, 0.5, 0.4834], ["Ga", 0.1667, 0.8333, 0.4834], ["Ga", 0.0, 0.0, 0.4834], ["Ga", 0.1667, 0.3333, 0.4834], ["Ga", 0.3333, 0.6667, 0.4834], ["Ga", 0.3333, 0.1667, 0.4834], ["Ga", 0.5, 0.5, 0.4834], ["Ga", 0.6667, 0.8333, 0.4834], ["Ga", 0.5, 0.0, 0.4834], ["Ga", 0.6667, 0.3333, 0.4834], ["Ga", 0.8333, 0.6667, 0.4834], ["Ga", 0.8333, 0.1667, 0.4834], ["N", 0.1667, 0.6667, 0.4699], ["N", 0.3333, 1.0, 0.4699], ["N", 0.1667, 0.1667, 0.4699], ["N", 0.3333, 0.5, 0.4699], ["N", 0.5, 0.8333, 0.4699], ["N", 0.5, 0.3333, 0.4699], ["N", 0.6667, 0.6667, 0.4699], ["N", 0.8333, 1.0, 0.4699], ["N", 0.6667, 0.1667, 0.4699], ["N", 0.8333, 0.5, 0.4699], ["N", 0.0, 0.8333, 0.4699], ["N", 1.0, 0.3333, 0.4699], ["Ga", 0.1667, 0.6667, 0.4285], ["Ga", 0.3333, 1.0, 0.4285], ["Ga", 0.1667, 0.1667, 0.4285], ["Ga", 0.3333, 0.5, 0.4285], ["Ga", 0.5, 0.8333, 0.4285], ["Ga", 0.5, 0.3333, 0.4285], ["Ga", 0.6667, 0.6667, 0.4285], ["Ga", 0.8333, 1.0, 0.4285], ["Ga", 0.6667, 0.1667, 0.4285], ["Ga", 0.8333, 0.5, 0.4285], ["Ga", 0.0, 0.8333, 0.4285], ["Ga", 1.0, 0.3333, 0.4285], ["N", 0.0, 0.5, 0.415], ["N", 0.1667, 0.8333, 0.415], ["N", 0.0, 0.0, 0.415], ["N", 0.1667, 0.3333, 0.415], ["N", 0.3333, 0.6667, 0.415], ["N", 0.3333, 0.1667, 0.415], ["N", 0.5, 0.5, 0.415], ["N", 0.6667, 0.8333, 0.415], ["N", 0.5, 0.0, 0.415], ["N", 0.6667, 0.3333, 0.415], ["N", 0.8333, 0.6667, 0.415], ["N", 0.8333, 0.1667, 0.415], ["Ga", 0.0, 0.5, 0.3736], ["Ga", 0.1667, 0.8333, 0.3736], ["Ga", 0.0, 0.0, 0.3736], ["Ga", 0.1667, 0.3333, 0.3736], ["Ga", 0.3333, 0.6667, 0.3736], ["Ga", 0.3333, 0.1667, 0.3736], ["Ga", 0.5, 0.5, 0.3736], ["Ga", 0.6667, 0.8333, 0.3736], ["Ga", 0.5, 0.0, 0.3736], ["Ga", 0.6667, 0.3333, 0.3736], ["Ga", 0.8333, 0.6667, 0.3736], ["Ga", 0.8333, 0.1667, 0.3736], ["N", 0.1667, 0.6667, 0.3601], ["N", 0.3333, 1.0, 0.3601], ["N", 0.1667, 0.1667, 0.3601], ["N", 0.3333, 0.5, 0.3601], ["N", 0.5, 0.8333, 0.3601], ["N", 0.5, 0.3333, 0.3601], ["N", 0.6667, 0.6667, 0.3601], ["N", 0.8333, 1.0, 0.3601], ["N", 0.6667, 0.1667, 0.3601], ["N", 0.8333, 0.5, 0.3601], ["N", 0.0, 0.8333, 0.3601], ["N", 1.0, 0.3333, 0.3601], ["H", 0.3333, 1.0, 0.3385], ["H", 0.1667, 0.1667, 0.3385], ["H", 0.3333, 0.5, 0.3385], ["H", 0.5, 0.8333, 0.3385], ["H", 0.6667, 0.6667, 0.3385], ["H", 0.6667, 0.1667, 0.3385], ["H", 0.8333, 0.5, 0.3385], ["H", 0.0, 0.8333, 0.3385], ["H", 1.0, 0.3333, 0.3385], ["Ga", 0.9988, 0.4983, 0.0003], ["Ga", 0.1648, 0.8343, 0.9993], ["Ga", 0.999, 0.002, 0.0002], ["Ga", 0.1654, 0.3371, 0.9978], ["Ga", 0.3305, 0.6656, 0.9999], ["Ga", 0.3339, 0.1689, 0.0032], ["Ga", 0.4994, 0.5028, 0.9998], ["Ga", 0.6687, 0.834, 0.0006], ["Ga", 0.4937, 0.9998, 0.0014], ["Ga", 0.6607, 0.3287, 0.9994], ["Ga", 0.8308, 0.6631, 0.9999], ["Ga", 0.8306, 0.1651, 0.0013], ["N", 0.1648, 0.6675, 0.0132], ["N", 0.3284, 0.9987, 0.0151], ["N", 0.164, 0.1702, 0.0129], ["N", 0.3305, 0.4991, 0.0132], ["N", 0.499, 0.8329, 0.0127], ["N", 0.5012, 0.3377, 0.0142], ["N", 0.6671, 0.6662, 0.0139], ["N", 0.8334, 0.9996, 0.0143], ["N", 0.6628, 0.1655, 0.0143], ["N", 0.8307, 0.497, 0.0128], ["N", 0.9969, 0.8329, 0.0128], ["N", 0.9997, 0.3327, 0.0134], ["Ga", 0.1666, 0.6671, 0.0546], ["Ga", 0.3325, 0.9993, 0.0556], ["Ga", 0.1657, 0.1677, 0.0547], ["Ga", 0.3327, 0.4993, 0.0545], ["Ga", 0.5, 0.8332, 0.0546], ["Ga", 0.5012, 0.3348, 0.0551], ["Ga", 0.6668, 0.6663, 0.0549], ["Ga", 0.8334, 0.9998, 0.0552], ["Ga", 0.6661, 0.1669, 0.0551], ["Ga", 0.8328, 0.4994, 0.0545], ["Ga", 0.9997, 0.8333, 0.0544], ["Ga", 0.0007, 0.3334, 0.0547], ["N", 0.0, 0.5, 0.0684], ["N", 0.1667, 0.8333, 0.0684], ["N", 0.0, 0.0, 0.0684], ["N", 0.1667, 0.3333, 0.0684], ["N", 0.3333, 0.6667, 0.0684], ["N", 0.3333, 0.1667, 0.0684], ["N", 0.5, 0.5, 0.0684], ["N", 0.6667, 0.8333, 0.0684], ["N", 0.5, 0.0, 0.0684], ["N", 0.6667, 0.3333, 0.0684], ["N", 0.8333, 0.6667, 0.0684], ["N", 0.8333, 0.1667, 0.0684], ["Ga", 0.0, 0.5, 0.1098], ["Ga", 0.1667, 0.8333, 0.1098], ["Ga", 0.0, 0.0, 0.1098], ["Ga", 0.1667, 0.3333, 0.1098], ["Ga", 0.3333, 0.6667, 0.1098], ["Ga", 0.3333, 0.1667, 0.1098], ["Ga", 0.5, 0.5, 0.1098], ["Ga", 0.6667, 0.8333, 0.1098], ["Ga", 0.5, 0.0, 0.1098], ["Ga", 0.6667, 0.3333, 0.1098], ["Ga", 0.8333, 0.6667, 0.1098], ["Ga", 0.8333, 0.1667, 0.1098], ["N", 0.1667, 0.6667, 0.1234], ["N", 0.3333, 1.0, 0.1234], ["N", 0.1667, 0.1667, 0.1234], ["N", 0.3333, 0.5, 0.1234], ["N", 0.5, 0.8333, 0.1234], ["N", 0.5, 0.3333, 0.1234], ["N", 0.6667, 0.6667, 0.1234], ["N", 0.8333, 1.0, 0.1234], ["N", 0.6667, 0.1667, 0.1234], ["N", 0.8333, 0.5, 0.1234], ["N", 0.0, 0.8333, 0.1234], ["N", 1.0, 0.3333, 0.1234], ["Ga", 0.1667, 0.6667, 0.1647], ["Ga", 0.3333, 1.0, 0.1647], ["Ga", 0.1667, 0.1667, 0.1647], ["Ga", 0.3333, 0.5, 0.1647], ["Ga", 0.5, 0.8333, 0.1647], ["Ga", 0.5, 0.3333, 0.1647], ["Ga", 0.6667, 0.6667, 0.1647], ["Ga", 0.8333, 1.0, 0.1647], ["Ga", 0.6667, 0.1667, 0.1647], ["Ga", 0.8333, 0.5, 0.1647], ["Ga", 0.0, 0.8333, 0.1647], ["Ga", 1.0, 0.3333, 0.1647], ["N", 0.0, 0.5, 0.1783], ["N", 0.1667, 0.8333, 0.1783], ["N", 0.0, 0.0, 0.1783], ["N", 0.1667, 0.3333, 0.1783], ["N", 0.3333, 0.6667, 0.1783], ["N", 0.3333, 0.1667, 0.1783], ["N", 0.5, 0.5, 0.1783], ["N", 0.6667, 0.8333, 0.1783], ["N", 0.5, 0.0, 0.1783], ["N", 0.6667, 0.3333, 0.1783], ["N", 0.8333, 0.6667, 0.1783], ["N", 0.8333, 0.1667, 0.1783], ["Ga", 0.0, 0.5, 0.2197], ["Ga", 0.1667, 0.8333, 0.2197], ["Ga", 0.0, 0.0, 0.2197], ["Ga", 0.1667, 0.3333, 0.2197], ["Ga", 0.3333, 0.6667, 0.2197], ["Ga", 0.3333, 0.1667, 0.2197], ["Ga", 0.5, 0.5, 0.2197], ["Ga", 0.6667, 0.8333, 0.2197], ["Ga", 0.5, 0.0, 0.2197], ["Ga", 0.6667, 0.3333, 0.2197], ["Ga", 0.8333, 0.6667, 0.2197], ["Ga", 0.8333, 0.1667, 0.2197], ["N", 0.1667, 0.6667, 0.2332], ["N", 0.3333, 1.0, 0.2332], ["N", 0.1667, 0.1667, 0.2332], ["N", 0.3333, 0.5, 0.2332], ["N", 0.5, 0.8333, 0.2332], ["N", 0.5, 0.3333, 0.2332], ["N", 0.6667, 0.6667, 0.2332], ["N", 0.8333, 1.0, 0.2332], ["N", 0.6667, 0.1667, 0.2332], ["N", 0.8333, 0.5, 0.2332], ["N", 0.0, 0.8333, 0.2332], ["N", 1.0, 0.3333, 0.2332], ["H", 0.3333, 1.0, 0.2548], ["H", 0.1667, 0.1667, 0.2548], ["H", 0.3333, 0.5, 0.2548], ["H", 0.5, 0.8333, 0.2548], ["H", 0.6667, 0.6667, 0.2548], ["H", 0.6667, 0.1667, 0.2548], ["H", 0.8333, 0.5, 0.2548], ["H", 0.0, 0.8333, 0.2548], ["H", 1.0, 0.3333, 0.2548], ["Zr", 0.1914, 0.5496, 0.6549], ["O", 0.4944, 0.0074, 0.6861], ["O", 0.176, 0.856, 0.9608], ["O", 0.8541, 0.9913, 0.7563], ["Zr", 0.5405, 0.6588, 0.6555], ["O", 0.5342, 0.6473, 0.8512], ["O", 0.2614, 0.7285, 0.6795], ["O", 0.8362, 0.6571, 0.9595], ["O", 0.7808, 0.2734, 0.9121], ["O", 0.6559, 0.1808, 0.8089], ["O", 0.4557, 0.2807, 0.7938], ["Lu", 0.6875, 0.1686, 0.6614], ["O", 0.4671, 0.5661, 0.7856], ["O", 0.4289, 0.4901, 0.9041], ["Zr", 0.3097, 0.0175, 0.9388], ["O", 0.471, 0.012, 0.7795], ["Lu", 0.7571, 0.875, 0.7173], ["O", 0.1492, 0.3211, 0.6349], ["Zr", 0.9716, 0.13, 0.6618], ["O", 0.4748, 0.0124, 0.9628], ["O", 0.3605, 0.6589, 0.6308], ["O", 0.9441, 0.5498, 0.7363], ["O", 0.9584, 0.2396, 0.8451], ["Lu", 0.7013, 0.0413, 0.7734], ["O", 0.2886, 0.379, 0.8456], ["Lu", 0.4671, 0.3478, 0.9352], ["O", 0.9105, 0.9378, 0.6825], ["O", 0.14, 0.5341, 0.829], ["O", 0.493, 0.1121, 0.912], ["O", 0.8082, 0.1455, 0.9635], ["Zr", 0.4443, 0.8404, 0.7097], ["O", 0.3346, 0.4983, 0.6748], ["Lu", 0.3061, 0.5695, 0.865], ["O", 0.5874, 0.0443, 0.8627], ["Zr", 0.5201, 0.5306, 0.7477], ["Zr", 0.0445, 0.1374, 0.7652], ["O", 0.3412, 0.1787, 0.9649], ["O", 0.8382, 0.1532, 0.6337], ["O", 0.1713, 0.1838, 0.8009], ["Zr", 0.3468, 0.0107, 0.6564], ["O", 0.761, 0.6861, 0.7999], ["O", 0.0194, 0.7269, 0.85], ["O", 0.7283, 0.2243, 0.7511], ["Zr", 0.2679, 0.1319, 0.7121], ["O", 0.2635, 0.8472, 0.8085], ["O", 0.938, 0.1257, 0.9062], ["Zr", 0.2381, 0.4213, 0.7136], ["O", 0.649, 0.4305, 0.9061], ["O", 0.6333, 0.5608, 0.677], ["O", 0.3777, 0.791, 0.8529], ["Zr", 0.0004, 0.8466, 0.6575], ["O", 0.9852, 0.8641, 0.9085], ["Lu", 0.8221, 0.47, 0.9353], ["O", 0.3219, 0.6489, 0.9608], ["O", 0.258, 0.8011, 0.7335], ["Zr", 0.8397, 0.8162, 0.9387], ["O", 0.9478, 0.6713, 0.6826], ["Zr", 0.0944, 0.6725, 0.7084], ["Zr", 0.7642, 0.5055, 0.6627], ["Lu", 0.2497, 0.9281, 0.7664], ["O", 0.1328, 0.0355, 0.7461], ["O", 0.6499, 0.3192, 0.9601], ["O", 0.9948, 0.0069, 0.9599], ["O", 0.4006, 0.1157, 0.7388], ["Zr", 0.1602, 0.5392, 0.9337], ["O", 0.3883, 0.5981, 0.7302], ["Zr", 0.8455, 0.3166, 0.8181], ["O", 0.1691, 0.8594, 0.6332], ["O", 0.8881, 0.5008, 0.7994], ["O", 0.3218, 0.1468, 0.6292], ["O", 0.6874, 0.3429, 0.6337], ["Zr", 0.9297, 0.2778, 0.8843], ["O", 0.3608, 0.3447, 0.7292], ["Zr", 0.3648, 0.2517, 0.8291], ["O", 0.6678, 0.8075, 0.6309], ["Zr", 0.6038, 0.7075, 0.8113], ["O", 0.8553, 0.6765, 0.6327], ["O", 0.0209, 0.5919, 0.9106], ["O", 0.4048, 0.1955, 0.6795], ["O", 0.6838, 0.8203, 0.962], ["O", 0.6039, 0.889, 0.8079], ["Lu", 0.1274, 0.3356, 0.8177], ["O", 0.1754, 0.9438, 0.6866], ["Lu", 0.3363, 0.3153, 0.6536], ["O", 0.5058, 0.029, 0.6315], ["O", 0.2546, 0.1652, 0.9169], ["Lu", 0.8857, 0.3299, 0.7204], ["O", 0.0005, 0.4925, 0.9612], ["O", 0.0375, 0.7572, 0.7784], ["O", 0.5418, 0.3825, 0.8534], ["Zr", 0.5905, 0.5466, 0.8804], ["O", 0.5864, 0.9176, 0.9186], ["Zr", 0.0914, 0.1709, 0.9324], ["O", 0.261, 0.8919, 0.9013], ["O", 0.3352, 0.6802, 0.9057], ["Lu", 0.5052, 0.6876, 0.934], ["Zr", 0.0666, 0.7663, 0.89], ["O", 0.0723, 0.2969, 0.7398], ["O", 0.1229, 0.4145, 0.8982], ["Zr", 0.5564, 0.2245, 0.7659], ["Zr", 0.0801, 0.6755, 0.8155], ["O", 0.3978, 0.0993, 0.8434], ["O", 0.7697, 0.3586, 0.6872], ["O", 0.7196, 0.6902, 0.7403], ["O", 0.6925, 0.7127, 0.9092], ["O", 0.0048, 0.0053, 0.6321], ["Zr", 0.4456, 0.9007, 0.8893], ["O", 0.1553, 0.3456, 0.9568], ["O", 0.0267, 0.5139, 0.6329], ["O", 0.4895, 0.484, 0.6293], ["O", 0.8145, 0.3511, 0.8588], ["O", 0.5995, 0.9151, 0.7372], ["Zr", 0.8365, 0.6122, 0.7677], ["Zr", 0.4677, 0.9692, 0.8234], ["O", 0.1614, 0.2218, 0.6876], ["O", 0.6453, 0.438, 0.7563], ["O", 0.8467, 0.154, 0.6901], ["O", 0.0908, 0.4822, 0.6973], ["Zr", 0.6551, 0.106, 0.9383], ["Lu", 0.6028, 0.245, 0.8741], ["O", 0.9321, 0.2253, 0.7909], ["O", 0.5734, 0.787, 0.6891], ["O", 0.4989, 0.5132, 0.961]]}, "definitions": "The barrier for holes is the channel's valence edge less the insulator's, and that for electrons is the insulator's conduction edge less the channel's. By our own rule, the glass's valence edge passes over one filled level for every 20 anions, which in oxides usually puts it 0.2 to 0.7 eV under the highest, and with nitrogen can put it further. Its conduction edge passes over up to as many empty levels that are spread over fewer than ten atoms.", "run_times": ["r²SCAN and HSE06 on the channel's crystal (4 atoms): 11 s on 16 vCPUs (Intel Xeon).", "melt, quench and vibrations of the glass with PET-MAD, 6 runs (97 atoms): 1,936 to 2,027 s each on 4 vCPUs (AMD EPYC).", "r²SCAN relaxation of the glass in the DFT code, 6 runs (97 atoms): 131 to 505 s each on 16 vCPUs (AMD EPYC, Intel Xeon).", "levels of the glass in the DFT code, once with HSE06 and twice with dielectric-dependent PBE0, 6 runs (97 atoms): 249 to 552 s each on 16 vCPUs (AMD EPYC, Intel Xeon).", "melt and quench of the insulator on the channel with PET-MAD, 10 runs (291 atoms): 719 to 1,577 s each on 16 vCPUs (AMD EPYC, Intel Xeon).", "r²SCAN relaxation of the stack in the DFT code, 10 runs (381 atoms): 461 to 874 s each on 16 vCPUs (AMD EPYC, Intel Xeon)."]}